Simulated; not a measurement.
{"formula": "AgMnOTe", "space_group": "P4/nmm", "property": "orbital make-up of the electronic states", "method": {"name": "r²SCAN, with Löwdin's projections of the states", "program": "our DFT code", "known_error": "In our tests on 61 crystals, our DFT code and VASP agreed within 0.05 eV on a centre and 1 point on a share nine times in ten, but another choice of orbitals often changes a share by 10 to 60% of itself, and typically moves a centre by 0.1 eV, or by 0.3 for an early metal's d and 0.7 for a metal's p."}, "notes": ["Our DFT code projects the states on free atoms' orbitals, made orthogonal by Löwdin's method, and our own script averages over energy, so counts and shares are approximate.", "A shell's centre is the mean energy of the middle 80% of its filled states, over all its element's atoms, and its marks are the means around their 10% and 90% points. Its count includes its share of the bonds, so a formally empty shell has one too.", "What a shell has below the lowest energy that is counted, as in the 2s bands of N, O and F, is left out, so its count can be short.", "Energies are from the Fermi level, and states are counted down to −12 eV, or −17 for Te 5s. A shell may have gaps between its marks, so its centre is a mean and needn't be a level. Weight in a distant band can pull a mark far out, and the centre too.", "Densities of states are of both spins, and are converged to about 5%, except beside narrow peaks and in dips. Those at the Fermi level are averaged over about 0.1 eV, so beside a steep edge they take in its tail.", "The rest of the states lies in shells that aren't named, such as most elements' outer s, or in no orbital, as between the atoms. Most metals' empty p shells aren't projected on, so their neighbours' counts and shares take in part of that weight.", "These states are calculated without spin–orbit coupling, which would split Te 5p.", "The remaining notes are on the crystal's structure and ground state.", "r²SCAN can give a metal moments that are too large, or that the real one lacks, and can choose the wrong order."], "structure": {"origin_choice": 2, "cell": {"a": 3.958, "c": 10.156}, "sites": [["Ag", "2c", 0.25, 0.25, 0.3655], ["Mn", "2c", 0.25, 0.25, 0.9564], ["O", "2a", 0.75, 0.25, 0], ["Te", "2c", 0.25, 0.25, 0.6769]], "relaxed_in": "r²SCAN", "starting_structure": "a calculated one from the Open Quantum Materials Database"}, "values": {"filled_shells": {"Ag 4d": {"electrons_per_atom": 9.8, "centre_eV": -4.3, "lower_mark_eV": -5.2, "upper_mark_eV": -3.0}, "Mn 3d": {"electrons_per_atom": 5.1, "centre_eV": -3.41, "lower_mark_eV": -6.2, "upper_mark_eV": -1.3}, "O 2p": {"electrons_per_atom": 5.2, "centre_eV": -5.12, "lower_mark_eV": -7.0, "upper_mark_eV": -2.2}, "Te 5s": {"electrons_per_atom": 1.9, "centre_eV": -11.31, "lower_mark_eV": -11.8, "upper_mark_eV": -7.6}, "Te 5p": {"electrons_per_atom": 4.7, "centre_eV": -2.72, "lower_mark_eV": -5.3, "upper_mark_eV": -0.6}}, "states_at_the_fermi_level_per_eV_per_atom": 0.22, "mean_states_per_eV_per_atom_in_ranges_from_the_fermi_level": {"−1.5 to 0 eV": 0.47, "−0.3 to 0 eV": 0.24, "0 to 0.3 eV": 0.23, "0 to 1.5 eV": 0.19}, "shares_at_the_fermi_level_percent": {"Te 5p": 46, "Mn 3d": 24, "O 2p": 15, "Ag 4d": 9, "Te 5s": 1, "the rest": 5}, "states_at_the_fermi_level_per_eV_per_atom_of_its_element": {"Ag 4d": 0.079, "Mn 3d": 0.22, "O 2p": 0.13, "Te 5s": 0.007, "Te 5p": 0.41}}, "ground_state": {"method": "r²SCAN", "program": "our DFT code", "energy_above_hull_meV_per_atom": 81, "magnetic_order": "antiferromagnetic"}, "notes_on_the_results": {"notes": ["Within 1.5 eV of the Fermi level the density of states, per eV and atom and averaged over about 0.1 eV, is highest (0.84) at −0.80 eV. It stays above half of that from −1.08 to −0.38 eV. Within 1.5 eV of the Fermi level it is lowest (0.084) at the upper end of that range."]}, "run_times": {"this_property": ["Our DFT code, r²SCAN single point with density of states (8 atoms, 324 k-points, 2,023-point k-mesh for the density of states, spin-polarised): 56 s on 16 vCPUs (AMD EPYC)."]}}